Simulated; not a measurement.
{"formula": "Ni6Pt12Cu", "space_group": "R-3", "property": "plasma frequency and Fermi velocity", "method": {"name": "r²SCAN", "program": "The DFT code and BoltzTraP2 26.3.1", "known_error": "In our tests on 28 metals, its plasma frequencies missed the measured ones by 13% in the median and were mostly too high, most of all in the magnets Fe and FeSn, at 1.7 and 2.6 times the measured."}, "notes": ["BoltzTraP2 interpolated the bands from 10451 irreducible k-points. The sums over the Fermi surface are at 300 K, without spin–orbit coupling. The plasma frequency is Drude's, unscreened. All electrons are taken to have one mean free path λ, which isn't calculated. Correlations that make electrons heavier are left out.", "These are the figures of the magnetic order that is given, and can change much with that order.", "The remaining notes are on the crystal's structure and ground state.", "r²SCAN can give a metal moments that are too large, or that the real one lacks, and can choose the wrong order."], "values": {"plasma_frequency_eV": 3.15, "rms_fermi_velocity_1e5_m_per_s": 2.27, "resistivity_times_mean_free_path_1e-16_ohm_m2": 14.5, "lowest_plasma_frequency_eV": 2.95, "highest_plasma_frequency_eV": 3.53, "resistivity_times_mean_free_path_along_best_axis_1e-16_ohm_m2": 12.9, "resistivity_times_mean_free_path_along_worst_axis_1e-16_ohm_m2": 15.5, "spin_polarisation_of_current_percent": 31}, "structure": {"cell": {"a": 11.723, "c": 6.638}, "sites": [["Ni", "18f", 0.0352, 0.2824, 0.3328], ["Pt", "18f", 0.0129, 0.141, 0.6656], ["Pt", "18f", 0.067, 0.5617, 0.6691], ["Cu", "3a", 0, 0, 0]], "relaxed_in": "r²SCAN", "starting_structure": "a calculated one from the Alexandria database"}, "ground_state": {"method": "r²SCAN", "program": "dft", "energy_above_hull_meV_per_atom": 44, "magnetic_order": "ferromagnetic"}, "notes_on_the_results": {"notes": ["The plasma frequency is 2.95 eV in the ab plane and 3.53 along c, with a root mean square of 3.15.", "The resistivity times λ is 15.5 × 10⁻¹⁶ Ω m² in the ab plane and 12.9 along c, with a harmonic mean of 14.5.", "The mean plasma frequency is 2.56 eV for the majority spin and 1.85 eV for the minority spin, which add in squares. In these sums the two spins have 0.31 and 0.71 states per eV and atom, with root-mean-square velocities of 3.32 and 1.60 × 10⁵ m/s. With one relaxation time, the current's spin polarisation is 31%, in favour of the majority spin."]}, "run_times": {"this_property": ["r²SCAN single point with band energies, 76 runs (19 atoms, 432 k-points, spin-polarised): from 54 s to 6.3 min (both of those: bands at 160 k-points) on 16 vCPUs, summing to 3.4 h.", "BoltzTraP2, band interpolation and Boltzmann transport, 4 runs (19 atoms): from 9 s (27 bands, 60 irreducible k-points) to 29 s (29 bands, 1,128 irreducible k-points) on 4 vCPUs (AMD EPYC), summing to 75 s.", "BoltzTraP2, band interpolation and Boltzmann transport, 2 runs (19 atoms, 29 bands): 42 s (3,299 irreducible k-points) and 6.2 min (10,451 irreducible k-points) on 32 vCPUs (AMD EPYC).", "Together these used 58 vCPU-hours."]}}